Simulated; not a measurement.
{"conductor": "Cu (fcc)", "boundary": "Σ3 (7 7 -11)/(-5 -5 13)[1-10] asymmetric tilt boundary", "disorientation_deg": 60.0, "series": ["The resistance of grain boundaries in Cu (fcc): the misorientation of the (111) twin, on other planes through [1-10]", "The resistance of the Σ3 (7 7 -11)/(-5 -5 13)[1-10] asymmetric tilt boundary in cubic conductors"], "method": "Landauer transmission at zero bias between two semi-infinite perfect crystals, from plane-wave PAW DFT in our DFT code, in r²SCAN, PBEsol and LAK (the meta-GGA of Lebeda, Aschebrock and Kümmel), all on one structure. The junction's potential comes from a slab of 238 atoms, with about 15 Å or more of each crystal, k-points that span 38 Å or more, a Gaussian smearing of 0.1 eV and no search for lower electronic states. Each crystal's potential comes from a bulk run of its own. The plane waves fade out smoothly around 450 eV in r²SCAN, 360 eV in PBEsol and 570 eV in LAK. The conductance per area, G, is averaged over the electrons' energies at 300 K, with the atoms at rest, and is summed over 1,176 inequivalent k-points in r²SCAN, which the program refined. With G₁ and G₂ the perfect crystals' ballistic conductances, the specific resistance is 1/G − (1/G₁ + 1/G₂)/2, a formula that takes the arriving electrons' directions to be randomised. 1 fΩ m² is 10⁻¹⁵ Ω m². In r²SCAN, PBEsol and LAK we left out the program's second self-consistent run, at 300 K and on refined k-points.", "structure_found_by": "The clean boundary is flat, ordered and at 0 K. 2,498 trials on interatomic potentials, ranked by the learned potential PET-MAD, proposed its forms. r²SCAN relaxed the best in a periodic bicrystal, whose boundaries are about 15 Å apart, and this is the lowest that ended soundly, or the simplest that ties with it. It was then set between two perfect crystals at r²SCAN's lattice, which were held at the offset of that bicrystal's grains, and r²SCAN relaxed the 28 Å between them again, in a slab with about 7 Å or more of each.", "tests": "On 15 ordered grain boundaries in 11 conductors, 25 Å of each crystal in the slab changed the resistance by at most 0.5%. Relaxing a region about 10 Å thicker around each of those boundaries changed its resistance by at most 2%. As a second code, SIESTA with TBtrans repeated 200 of our smaller ordered boundaries in PBEsol, on the same structures and by the same formula. Of those, 95 had a guest, and 183 were drawn at random. It gave no result on 2 more. Our DFT code's whole resistance differed from SIESTA's by a median 1.3%, and by at most 20%.", "lab_check": "This method missed its lab check. As a share of what measured polycrystals show for each boundary crossed, which is itself uncertain by up to twofold, the median resistance of clean coincidence boundaries was about 90% in Al, 20% in Cu and 20% in Ni. Against less certain measurements it was about 50% in Au and 80% in Mo. Aluminium's coherent twin resisted 9 times as much as in its one measurement, in each of two programs. Earlier studies by this method missed too, as real boundaries in bulk metals resisted more than the calculated ones.", "doubts": ["Some of these results are doubtful; see the notes after them."], "results": {"r²SCAN": {"specific_resistance_fOhm_m2": 0.113, "conductance_per_fOhm_m2": 0.9993, "perfect_crystal's_ballistic_conductance_per_fOhm_m2": {"lower grain": 1.12, "upper grain": 1.13}, "percent_of_channels_reflected": {"lower grain": 10.8, "upper grain": 11.9}, "percent_that_must_reflect_for_want_of_a_channel_at_the_same_wavevector_of_this_cell": {"lower grain": 2.0, "upper grain": 3.0}, "program's_estimate_of_the_k_sum's_error_in_the_conductance_percent": 0.3}, "PBEsol": {"specific_resistance_fOhm_m2": 0.113, "conductance_per_fOhm_m2": 1.0, "perfect_crystal's_ballistic_conductance_per_fOhm_m2": {"lower grain": 1.12, "upper grain": 1.14}, "percent_of_channels_reflected": {"lower grain": 10.7, "upper grain": 12.0}, "percent_that_must_reflect_for_want_of_a_channel_at_the_same_wavevector_of_this_cell": {"lower grain": 2.0, "upper grain": 3.0}, "program's_estimate_of_the_k_sum's_error_in_the_conductance_percent": 0.3}, "LAK": {"specific_resistance_fOhm_m2": 0.117, "conductance_per_fOhm_m2": 0.9951, "perfect_crystal's_ballistic_conductance_per_fOhm_m2": {"lower grain": 1.12, "upper grain": 1.13}, "percent_of_channels_reflected": {"lower grain": 11.1, "upper grain": 12.2}, "percent_that_must_reflect_for_want_of_a_channel_at_the_same_wavevector_of_this_cell": {"lower grain": 2.0, "upper grain": 3.0}, "program's_estimate_of_the_k_sum's_error_in_the_conductance_percent": 0.3}}, "range_across_methods_as_percent_of_their_mean": 3.0, "resistivity_that_one_such_boundary_across_a_line_every_10_nm_would_add_uOhm_cm": {"r²SCAN": 1.13, "PBEsol": 1.13, "LAK": 1.17}, "the_boundary": {"about": "In r²SCAN, for the clean boundary in the periodic bicrystal. A bond joins atoms within 3.05 Å. An atom is disturbed if its neighbours lie, as a root mean square, over a tenth of the shortest bond from their places in either grain.", "lattice_constants_A": [3.576, 3.576, 3.576], "energy_J_m2": 0.653, "excess_volume_A3_per_A2": 0.13, "repeat's_area_A2": 47.3, "the_boundary's_plane_is": "no mirror or glide plane", "disturbed_atoms_per_nm2": 67.7, "net_bonds_missing_per_nm2": 6.3, "shortest_distances_A": {"bicrystal": {"Cu–Cu": 2.39}, "bulk": {"Cu–Cu": 2.53}}}, "its_electrons": {"method": "r²SCAN", "percent_reflected_at_0.15_eV_below_the_Fermi_level_at_it_and_0.15_eV_above": [10, 11, 13], "least_and_most_Bader_charge_e": {"between_the_crystals": {"Cu": [-0.03, 0.03]}, "in_the_lower_crystal": {"Cu": 0.0}}}, "structure": {"repeat_in_the_plane_A": [[2.5284, 0.0, 0.0], [-1.2642, 18.7082, 0.0]], "lower_crystal": {"fills_the_heights_below_A": 1.506, "vectors_A": [[-2.5284, 0.0, 0.0], [1.2642, -18.7082, 0.0], [1.2642, -8.2863, 0.2416]], "atoms_A": [["Cu", 1.264, 13.497, 7.426]]}, "atoms_between_A": [["Cu", 0.0, 6.582, 1.631], ["Cu", 0.0, 17.003, 1.868], ["Cu", 1.264, 8.716, 2.105], ["Cu", 0.0, 0.431, 2.357], ["Cu", 0.0, 10.856, 2.588], ["Cu", 1.264, 2.564, 2.829], ["Cu", 1.264, 12.993, 3.086], ["Cu", 0.0, 4.705, 3.31], ["Cu", 0.0, 15.124, 3.555], ["Cu", 1.264, 6.844, 3.812], ["Cu", 1.264, 17.264, 4.039], ["Cu", 0.0, 8.976, 4.271], ["Cu", 1.264, 0.691, 4.544], ["Cu", 1.264, 11.119, 4.759], ["Cu", 0.0, 2.822, 4.992], ["Cu", 0.0, 13.255, 5.28], ["Cu", 1.264, 4.968, 5.478], ["Cu", 1.264, 15.382, 5.72], ["Cu", 0.0, 7.106, 6.005], ["Cu", 0.0, 17.526, 6.21], ["Cu", 1.264, 9.233, 6.427], ["Cu", 0.0, 0.953, 6.746], ["Cu", 0.0, 11.382, 6.931], ["Cu", 1.264, 3.077, 7.138], ["Cu", 1.264, 13.514, 7.494], ["Cu", 0.0, 5.229, 7.645], ["Cu", 0.0, 15.632, 7.862], ["Cu", 1.264, 7.358, 8.223], ["Cu", 1.264, 17.784, 8.381], ["Cu", 0.0, 9.476, 8.555], ["Cu", 1.264, 1.195, 8.987], ["Cu", 1.264, 11.632, 9.104], ["Cu", 0.0, 3.314, 9.248], ["Cu", 0.0, 13.738, 9.767], ["Cu", 1.264, 5.459, 9.817], ["Cu", 1.264, 15.857, 9.962], ["Cu", 0.0, 7.551, 10.512], ["Cu", 0.0, 17.977, 10.561], ["Cu", 1.264, 9.677, 10.634], ["Cu", 0.0, 11.771, 11.29], ["Cu", 0.0, 1.335, 11.3], ["Cu", 1.264, 3.463, 11.312], ["Cu", 0.0, 5.524, 11.997], ["Cu", 0.0, 15.923, 12.025], ["Cu", 1.264, 13.799, 12.122], ["Cu", 0.0, 9.652, 12.686], ["Cu", 1.264, 17.957, 12.741], ["Cu", 1.264, 7.525, 12.848], ["Cu", 0.0, 3.341, 13.363], ["Cu", 1.264, 11.671, 13.464], ["Cu", 1.264, 1.223, 13.622], ["Cu", 1.264, 15.723, 14.089], ["Cu", 1.264, 5.358, 14.159], ["Cu", 0.0, 13.604, 14.471], ["Cu", 1.264, 9.412, 14.745], ["Cu", 0.0, 17.743, 14.9], ["Cu", 0.0, 7.294, 15.155], ["Cu", 1.264, 3.127, 15.445], ["Cu", 0.0, 11.403, 15.614], ["Cu", 0.0, 1.007, 15.894], ["Cu", 0.0, 15.473, 16.194], ["Cu", 0.0, 5.123, 16.32], ["Cu", 1.264, 13.296, 16.821], ["Cu", 0.0, 9.138, 16.839], ["Cu", 1.264, 17.551, 17.045], ["Cu", 1.264, 7.032, 17.521], ["Cu", 0.0, 2.9, 17.555], ["Cu", 0.0, 11.32, 18.009], ["Cu", 1.264, 0.803, 18.231], ["Cu", 1.264, 15.433, 18.303], ["Cu", 0.0, 5.115, 18.719], ["Cu", 1.264, 9.309, 18.947], ["Cu", 0.0, 13.474, 19.135], ["Cu", 1.264, 17.649, 19.455], ["Cu", 1.264, 3.128, 19.661], ["Cu", 0.0, 7.329, 19.799], ["Cu", 1.264, 11.522, 20.167], ["Cu", 0.0, 15.695, 20.431], ["Cu", 0.0, 1.162, 20.519], ["Cu", 1.264, 5.374, 20.863], ["Cu", 0.0, 9.545, 21.101], ["Cu", 1.264, 13.73, 21.338], ["Cu", 0.0, 17.933, 21.602], ["Cu", 0.0, 3.398, 21.808], ["Cu", 1.264, 7.583, 22.019], ["Cu", 0.0, 11.772, 22.325], ["Cu", 1.264, 15.966, 22.576], ["Cu", 1.264, 1.44, 22.741], ["Cu", 0.0, 5.627, 23.025], ["Cu", 1.264, 9.806, 23.266], ["Cu", 0.0, 13.999, 23.514], ["Cu", 1.264, 18.196, 23.762], ["Cu", 1.264, 3.662, 23.978], ["Cu", 0.0, 7.845, 24.213], ["Cu", 1.264, 12.036, 24.488], ["Cu", 0.0, 16.229, 24.735], ["Cu", 0.0, 1.704, 24.94], ["Cu", 1.264, 5.887, 25.197], ["Cu", 0.0, 10.07, 25.438], ["Cu", 1.264, 14.262, 25.687], ["Cu", 0.0, 18.454, 25.929], ["Cu", 0.0, 3.925, 26.154], ["Cu", 1.264, 8.109, 26.396], ["Cu", 0.0, 12.297, 26.655], ["Cu", 1.264, 16.489, 26.901], ["Cu", 1.264, 1.966, 27.125], ["Cu", 0.0, 6.149, 27.371], ["Cu", 1.264, 10.334, 27.611], ["Cu", 0.0, 14.524, 27.857], ["Cu", 0.0, 0.005, 28.098], ["Cu", 1.264, 4.188, 28.331], ["Cu", 0.0, 8.374, 28.575], ["Cu", 1.264, 12.561, 28.824], ["Cu", 0.0, 16.749, 29.07]], "upper_crystal": {"fills_the_heights_above_A": 29.181, "vectors_A": [[2.5284, 0.0, 0.0], [1.2642, 18.7082, 0.0], [1.2642, 4.1859, 0.2416]], "atoms_A": [["Cu", 2.528, 5.644, 23.02]]}}, "notes_on_the_results": {"doubts": ["A lower candidate was set aside, since its grains had distorted to their middles or its relaxation hadn't ended."]}, "run_times": ["r²SCAN relaxation between two leads, in our DFT code (172 atoms): 27 s on one H200.", "r²SCAN transmission in our DFT code (238 atoms): 6,511 s on 32 vCPUs (AMD EPYC).", "PBEsol transmission in our DFT code (238 atoms): 7,402 s on 32 vCPUs (AMD EPYC).", "LAK transmission in our DFT code (238 atoms): 531 s on one H200."]}